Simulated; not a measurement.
{"formula": "BaSnS2", "space_group": "P2_1/c", "property": "large polarons", "method": {"name": "r²SCAN+rVV10, by Fröhlich's model and Feynman's solution of it, from the band masses, the Born charges and the vibrations at Γ, with the response to a field in r²SCAN", "program": "dft", "known_error": "In our tests on six simple semiconductors and halides, the electrons' coupling lay within 20% of the value that follows from measurements in five (listed by Devreese, arXiv:cond-mat/0004497) and was half of it in CuCl (whose measured phonon we took from memory), and holes, edges of d or f bands and compounds of Pb, Bi or Po weren't tested."}, "notes": ["Spin–orbit coupling is left out. Where an edge is made of the levels of Sn, other than s levels, it can change that carrier's mass severalfold, and the other values change with the mass.", "Masses are in electron masses, at the polar phonons' energy from each band edge, and α is the Fröhlich coupling. The model leaves out short-range forces, which can trap a carrier whatever its α.", "Here k is in the reciprocal vectors of the cell that is given.", "The remaining notes are on the crystal's structure and ground state.", "The gap in r²SCAN+rVV10 is typically 20 to 30% too narrow, by our tests."], "caution": "Some of these results are doubtful; see the notes after them.", "structure": {"cell": {"a": 6.102, "b": 12.155, "c": 6.262, "beta": 97.26}, "sites": [["Ba", "4e", 0.063, 0.1188, 0.2594], ["Sn", "4e", 0.4527, 0.6317, 0.6979], ["S", "4e", 0.1311, 0.125, 0.7669], ["S", "4e", 0.4221, 0.6605, 0.1061]], "relaxed_in": "r²SCAN+rVV10", "starting_structure": "a measured one from the Crystallography Open Database"}, "values": {"electron_frohlich_coupling": null, "electron_polaron_binding_meV": null, "electron_polaron_mass_m_e": null, "hole_frohlich_coupling": null, "hole_polaron_binding_meV": null, "hole_polaron_mass_m_e": null, "mean_longitudinal_polar_phonon_meV": null}, "ground_state": {"method": "r²SCAN+rVV10", "program": "dft", "energy_above_hull_meV_per_atom": 0, "magnetic_order": "none"}, "notes_on_the_results": {"notes": ["A polar vibration is so soft that the coupling depends on small errors in the forces. The lowest polar one lies at 23 cm⁻¹, and its kinetic energy is 59% Ba, 23% Sn and 18% S. Adding (2.5 meV)² to the square of each vibration's energy changes the coupling by more than our limit of 8%.", "ε∞ is 6.47 and ε₀ is 15.2, and 1/ε∞ − 1/ε₀, as a mean over directions, is 0.0886. The longitudinal polar modes that screen most lie between 8 and 38 meV. One mean stands for them only roughly. Of all this, only ε∞ counts as a value.", "Electrons, at the zone-boundary point k = (0.5, 0, 0): the conductivity mass is 0.76, and α uses ⟨√m⟩² = 0.95. Summed over the polar modes, α is 2.11, and with a mean phonon of 25 meV the length √(ħ/2mω) is 12.8 Å. The polaron is bound by 53.6 meV, and its mass is 1.4. With the band's anisotropy, the coupling is taken to add to the polaron's mass as α = 2.95 would in a round band. By direction and band, the masses run from about 0.34 to 2.2 or more, so one mass stands for them only roughly. None of these numbers for the electrons counts as a value, since they rest on that soft vibration.", "Holes, at a point near k = (0.46, 0, −0.36): the conductivity mass is 0.50, and α uses ⟨√m⟩² = 0.50. Summed over the polar modes, α is 1.63, and with a mean phonon of 23 meV the length √(ħ/2mω) is 17.9 Å. The polaron is bound by 39.0 meV, and its mass is 0.68. None of these numbers for the holes counts as a value, since they rest on that soft vibration."]}, "run_times": {"this_property": ["r²SCAN+rVV10 finite-difference Γ-point phonons with their ground state (16 atoms, 40 k-points): 2.3 min on 16 vCPUs (AMD EPYC).", "r²SCAN DFPT permittivity and Born charges with their ground state (16 atoms, 40 k-points, further k-points of its own for the field's response): 41 s on 16 vCPUs (AMD EPYC).", "r²SCAN+rVV10 single point with band energies, 2 runs (16 atoms, 20 k-points): 22 s (bands at 105 k-points) and 32 s (bands at 197 k-points) on 16 vCPUs (AMD EPYC).", "r²SCAN+rVV10 single point with band energies, 2 runs (16 atoms, 20 k-points): 13 s (bands at 1 k-point) and 18 s (bands at 11 k-points) on 4 vCPUs (AMD EPYC).", "Together these used 64 vCPU-minutes."]}}